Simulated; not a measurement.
{"formula": "BaAgF4", "space_group": "I4/mcm", "property": "band gap and magnetic moments under pressure", "method": {"name": "r²SCAN, from cells of slightly less and more volume with the shape and atoms relaxed, at 0 K", "program": "dft", "known_error": "In our tests of r²SCAN on nine mostly stiff crystals without moments, the gap's dE/d ln V was on average 1.0 eV from the measured one and its dE/dP 7 meV per GPa, though a soft crystal's error per GPa can be many times that, and those tests say nothing of a magnet's slopes."}, "notes": ["The remaining notes are on the crystal's structure and ground state.", "r²SCAN can choose the wrong magnetic order, or give one to a crystal that really has none."], "caution": "Some of these results are doubtful; see the notes after them.", "values": {"gap_slope_with_pressure_meV_per_GPa": 4.5, "gap_slope_with_log_volume_eV": -0.25, "least_direct_gap_slope_with_log_volume_eV": -0.31, "log_moment_slope_with_log_volume": 0.07, "hydrostatic_bulk_modulus_GPa": 54.8}, "structure": {"cell": {"a": 6.078, "c": 11.474}, "sites": [["Ag", "4d", 0, 0.5, 0], ["Ba", "4a", 0, 0, 0.25], ["F", "16l", 0.1766, 0.6766, 0.125]], "relaxed_in": "r²SCAN", "starting_structure": "a calculated one, made by putting other elements into a structure from the Materials Project or the Crystallography Open Database and relaxing it with the learned potential PET-OMat"}, "ground_state": {"method": "r²SCAN", "program": "dft", "energy_above_hull_meV_per_atom": 0, "band_gap_eV": 1.33, "magnetic_order": "antiferromagnetic"}, "notes_on_the_results": {"notes": ["With 2% less and more volume (steps of 0.02 in ln V), and the shape and atoms relaxed, in the same magnetic order, the pressure changes by +1.15 and −1.04 GPa, which is a bulk modulus of 54.8 GPa. Each 1% of volume changes a by 0.42% and c by 0.17%.", "The r²SCAN gap changes by +5 meV when squeezed and by −5 meV when stretched, so dE/d ln V is −0.25 eV and dE/dP is 4.5 meV per GPa.", "The least direct gap changes by +6 meV when squeezed and by −6 meV when stretched, so its dE/d ln V is −0.31 eV and its dE/dP is 5.6 meV per GPa.", "The integral of the spin density's size, which is 0.19 μB per atom, changes by −0.14% when squeezed and by +0.14% when stretched, so d ln m/d ln V is 0.07.", "A slope of under 1 eV in the volume is within the method's error, so even its sign is unsure.", "The remaining notes are on the crystal's structure and ground state.", "Without a U, the gap in r²SCAN of a compound with moments on an open d shell can be several times too narrow."]}, "run_times": {"this_property": ["r²SCAN relaxation in a fixed cell, 5 runs (24 atoms, 100 k-points, spin-polarised): from 17 s (1 step) to 46 s (4 steps) on 16 vCPUs (AMD EPYC), summing to 2.3 min.", "r²SCAN single point with band energies, 3 runs (24 atoms, 100 k-points, bands at 48 k-points, spin-polarised): 32 to 36 s each on 16 vCPUs (AMD EPYC), summing to 1.7 min.", "Together these used 65 vCPU-minutes."]}}